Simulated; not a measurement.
{"formula": "Zr2CoSi2", "space_group": "C2/m", "property": "vacancy", "of": {"defect": "Co vacancy", "charge": 0}, "method": {"name": "r²SCAN supercell, relaxed in a fixed cell", "program": "dft", "known_error": "In 25 pure metals the vacancy's energy was 0.3 eV from the measured one on average and up to 1.1 eV off; no alloy or metallic compound was checked, and of magnetic compounds only two oxides, whose O vacancies were 0.3 and 0.9 eV too high."}, "notes": ["It is in an antiferromagnetic supercell of 60 atoms that repeats every 9.5 Å.", "In the compound the chemical potential of Co is at most its element's, and wherever it is lower, the vacancy costs less by as much.", "The remaining notes are on the crystal's structure and ground state.", "r²SCAN can give a metal moments that are too large, or that the real one lacks, and can choose the wrong order."], "values": {"formation_energy_with_its_atom_put_in_its_element_eV": 1.7, "the_same_with_no_atom_moved_eV": 1.87, "element_as": "ferromagnetic fcc Co (space group Fm-3m, lower in r²SCAN than its usual form)", "change_of_net_moment_muB": 1.7}, "structure": {"cell": {"a": 9.845, "b": 3.911, "c": 9.452, "beta": 118.49}, "sites": [["Zr", "4i", 0.001, 0, 0.1744], ["Zr", "4i", 0.187, 0, 0.6007], ["Co", "4i", 0.2755, 0, 0.127], ["Si", "4i", 0.3548, 0, 0.9303], ["Si", "4i", 0.4876, 0, 0.6232]], "relaxed_in": "r²SCAN", "starting_structure": "a calculated one from the Materials Project"}, "ground_state": {"method": "r²SCAN", "program": "dft", "energy_above_hull_meV_per_atom": 0, "magnetic_order": "antiferromagnetic"}, "notes_on_the_results": {"notes": ["Relaxing moves the nearest atoms: 4 Si by between 0.11 Å inwards and 0.04 Å outwards.", "A learned potential (PET-OMat) gave DFT its first guess, and found no other low minimum by pushing the atoms around this vacancy."]}, "run_times": {"this_property": ["The learned potential PET-OMat, relaxations of a supercell with a vacancy (59 atoms, 1 defect position): 28 s on 16 vCPUs (AMD EPYC).", "r²SCAN relaxation in a fixed cell, 2 runs (20 k-points, spin-polarised): 79 s (60 atoms, 4 steps) and 95 s (59 atoms, 5 steps) on 16 vCPUs (AMD EPYC).", "r²SCAN single point, 4 runs (spin-polarised): from 11 s (20 atoms, 60 k-points) to 6.0 min (59 atoms, 144 k-points) on 16 vCPUs (AMD EPYC), summing to 8.2 min.", "Together these used 3.1 vCPU-hours.", "Its runs, timed or not, include those on the perfect crystal, but not any shared ones behind its element's energy."]}}